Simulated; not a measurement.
{"formula": "Lu2Mn2O7", "space_group": "Fd-3m", "property": "band gap", "method": {"name": "HSE06, without phonons or spin–orbit coupling", "program": "dft", "known_error": "In our tests on 44 magnetic insulators of 3d metals, HSE06 missed the measured gap, mostly an edge of absorption, by 0.7 eV on average, and was usually too wide."}, "notes": ["Excitations within a partly filled d shell can absorb light far below this gap.", "The remaining notes are on the crystal's structure and ground state.", "r²SCAN+U can choose the wrong magnetic order, or give one to a crystal that really has none."], "values": {"band_gap_eV": 2.73, "gap_type": "direct", "valence_top_at": "Γ", "conduction_bottom_at": "Γ", "least_direct_gap_eV": 2.73, "sizes_of_the_largest_moments_within_atomic_spheres_μB": {"Mn": 2.7}}, "structure": {"origin_choice": 2, "cell": {"a": 9.811}, "sites": [["Lu", "16c", 0, 0, 0], ["Mn", "16d", 0.5, 0.5, 0.5], ["O", "8a", 0.125, 0.125, 0.125], ["O", "48f", 0.4195, 0.125, 0.125]], "relaxed_in": "r²SCAN+U (U = 1.7 eV on Mn)", "starting_structure": "a calculated one from the Materials Project"}, "ground_state": {"method": "r²SCAN+U", "program": "dft", "energy_above_hull_meV_per_atom": 0, "band_gap_eV": 1.67, "magnetic_order": "ferromagnetic"}, "notes_on_the_results": {"notes": ["Both edges belong to the majority spin."]}, "run_times": {"this_property": ["HSE06 single point with band energies (22 atoms, 3×3×3 k-mesh, bands at 3 k-points, spin-polarised): 48 s on 16 vCPUs (AMD EPYC)."]}}